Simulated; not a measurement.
{"formula": "YAu2Sn", "space_group": "Fm-3m", "property": "relaxed structure and formation energy", "method": {"name": "r²SCAN", "program": "dft", "known_error": "On alloys and other crystals with few anions or none in our tests, it missed measured formation enthalpies by 0.05 eV per atom and volumes by 1.5% on average. Its competing phases and elements may have used any of our builds. Put on one zero, their energies agreed within 0.13 meV per atom in nine of ten, but about one magnetic run in fifty ended in another state."}, "notes": ["A learned potential took the relaxation's first steps, and DFT finished it. No distortion of lower symmetry was looked for, except any that an order of spins or orbitals brings, so the crystal may be unstable against one.", "The values with spin–orbit coupling rest on a further run, with no atom moved. All the others leave it out.", "The hull is built from a list of measured and predicted phases of these elements, in the same method. Most of those were relaxed by a learned potential and then loosely by DFT, which in a few left the potential's cell as it was.", "In our tests the cohesive energies of 22 transition metals missed by 0.4 eV per atom on average, and a compound carries its elements' errors in proportion.", "The states at the Fermi level are averaged over about 0.1 eV.", "The formation energy is relative to hcp Y (ferromagnetic in r²SCAN, unlike the real metal; the moments lower that metal by about 40 meV per Y atom), fcc Au and grey Sn.", "Our list of phases has no other structure of this formula, so none was compared.", "The relaxed crystal is itself among the listed phases, one from the Materials Project.", "r²SCAN puts grey tin, the reference for Sn, about 0.1 eV per atom too far below white tin, the metal (against the real difference in Mehl et al., arXiv:2010.07168). So a metal's formation energy can be about 0.1 eV too high for each Sn atom, as our fit to measured intermetallics also finds, with a wide scatter. That changes its energy above the hull only where elemental Sn is a competing phase."], "values": {"formation_energy_eV_per_atom": -0.701, "energy_above_hull_meV_per_atom": 55, "cohesive_energy_eV_per_atom": 4.26, "band_gap_eV": 0.0, "states_at_fermi_level_per_eV_per_atom": 0.31, "unenhanced_sommerfeld_coefficient_mJ_per_K2_per_mol_of_atoms": 0.73, "density_g_per_cm3": 11.65, "volume_Å3_per_atom": 21.43, "magnetic_order": "none", "formation_energy_with_spin_orbit_eV_per_atom": -0.7, "band_gap_with_spin_orbit_eV": 0.0, "states_at_fermi_level_with_spin_orbit_per_eV_per_atom": 0.33, "dimensions_of_bonding": 3, "is_polar": false, "nearest_neighbours_Å": {"Au–Sn": 3.03, "Y–Au": 3.03}, "neighbours": {"Y": "8 Au at 3.03 Å and 6 Sn at 3.50 Å", "Au": "4 Y at 3.03 Å, 4 Sn at 3.03 Å and 6 Au at 3.50 Å", "Sn": "8 Au at 3.03 Å and 6 Y at 3.50 Å"}, "lowest_mixture_of_other_formulas": [{"formula": "YAuSn", "space_group": "F-43m", "share_of_atoms": 0.5, "formation_energy_eV_per_atom": -0.963, "structure_is_by_analogy": true}, {"formula": "YAu3", "space_group": "Pmmn", "share_of_atoms": 0.333, "formation_energy_eV_per_atom": -0.759, "structure_is_from": "the Materials Project"}, {"formula": "AuSn", "space_group": "P6_3/mmc", "share_of_atoms": 0.167, "formation_energy_eV_per_atom": -0.13, "structure_is_from": "the Materials Project"}], "energy_above_that_mixture_meV_per_atom": 55}, "structure": {"cell": {"a": 6.999}, "sites": [["Y", "4a", 0, 0, 0], ["Au", "8c", 0.25, 0.25, 0.25], ["Sn", "4b", 0.5, 0.5, 0.5]], "relaxed_in": "r²SCAN", "before_relaxation": {"source": "a calculated one from the Materials Project", "space_group": "Fm-3m", "cell": {"a": 6.995}, "sites": [["Y", "4a", 0, 0, 0], ["Au", "8c", 0.25, 0.25, 0.25], ["Sn", "4b", 0.5, 0.5, 0.5]]}}, "notes_on_the_results": {"notes": ["The YAuSn in the mixture lies 51 meV per atom below a measured form, which is in space group P6_3mc (COD 1510305).", "No lower state came from starting with parallel spins."]}, "run_times": {"relaxation_and_ground_state": ["The learned potential PET-MAD, first guess at the structure, which DFT may not use (4 atoms): 18 s on 4 vCPUs (Intel Xeon).", "r²SCAN single point, 4 runs (4 atoms): from 3 s (5×5×5 k-mesh, spin-polarised) to 8 s (7×7×7 k-mesh, spin-polarised, light settings) on 4 vCPUs (AMD EPYC), summing to 23 s.", "r²SCAN relaxation, 2 runs (4 atoms, 4 steps): 8 s (432 k-points) and 15 s (14×14×14 k-mesh) on 4 vCPUs (AMD EPYC).", "r²SCAN single point with band energies (4 atoms, 8×8×8 k-mesh, bands at 96 k-points): 10 s on 4 vCPUs (AMD EPYC).", "r²SCAN single point with density of states (4 atoms, 12×12×12 k-mesh): 10 s on 4 vCPUs (AMD EPYC).", "r²SCAN+SOC single point with density of states (4 atoms, 12×12×12 k-mesh): 10 s on 16 vCPUs (AMD EPYC).", "Together these used 8.3 vCPU-minutes."]}}